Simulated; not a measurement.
{"formula": "KBr", "space_group": "Fm-3m", "property": "sound speeds, the Debye temperature, and rough estimates of the thermal conductivity", "method": {"name": "Christoffel's equation for sound, starting from the crystal as relaxed in RPBE", "program": "dft", "run_in": "RPBE", "by_quantity": ["Debye temperature, longitudinal speed of sound, transverse speed of sound: RPBE, from the elastic constants"], "in_general": "The elastic constants, from strained cells in the ground state's own method, give the speeds and the Debye temperature. Cahill's model gives the conductivity of a glass, and Slack's formula a rough one for the crystal, with no scattering calculated and the anharmonicity guessed from Poisson's ratio. In our test on 51 measured crystals, with r²SCAN's elastic constants, Slack's was typically off by a factor of 2.6, either way. The ground state's own program gives the stresses. Our own scripts fit the elastic constants to them, and apply the published formulas."}, "values": {"longitudinal_sound_speed_of_a_polycrystal_in_km/s": 2.83, "shear_sound_speed_of_a_polycrystal_in_km/s": 1.64, "Debye_mean_of_the_sound_speeds_in_km/s": 1.81, "highest_sound_speed_in_any_direction_in_km/s": 3.03, "lowest_sound_speed_in_any_direction_in_km/s": 1.49, "acoustic_impedance_of_a_polycrystal_in_MRayl": 6.7, "Debye_temperature_from_the_elastic_constants_in_K": 155, "least_lattice_thermal_conductivity_at_300_K_by_Cahill's_model_in_W/(m_K)": 0.28, "lattice_thermal_conductivity_at_300_K_by_Slack's_formula_in_W/(m_K)": 2.3}, "structure": {"cell": {"a": 6.924}, "sites": [["K", "4a", 0, 0, 0], ["Br", "4b", 0.5, 0.5, 0.5]], "relaxed_in": "RPBE", "starting_structure": "a measured one from the Crystallography Open Database"}, "notes_on_the_results": {"notes": ["Sound, from the elastic constants by the DFT code's RPBE: in a polycrystal 2.83 km/s lengthwise and 1.64 in shear, from a bulk modulus of 10.6 GPa, a shear modulus of 6.4 GPa and a density of 2.38 g/cm³. Its acoustic impedance is 6.7 MRayl.", "The three waves' speeds in km/s are 3.03, 1.49 and 1.49 along a. Over all directions they range from 1.49 to 3.03.", "Debye temperature: 155 K, from a mean speed of 1.81 km/s, which is over the single crystal's directions and weights the slowest waves most.", "Cahill's model gives 0.28 W/(m K) at 300 K for the conductivity that its lattice would have as a glass, which is roughly the least that it could have.", "Slack's formula gives 2.3 W/(m K) at 300 K, for 2 atoms in the primitive cell and a Grüneisen parameter of 1.50, which is only guessed from Poisson's ratio, 0.25. No scattering of phonons was calculated."]}, "run_times": {"this_calculation": ["RPBE relaxation in a fixed cell for the elastic constants, 2 runs (2 atoms, 6×6×6 k-mesh, 1 step): 1 s each on 4 vCPUs (Intel Xeon)."]}}